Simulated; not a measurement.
{"formula": "Nb3Rh2Pt3", "space_group": "Pmmm", "property": "optical response and colour of a metal", "method": {"name": "r²SCAN", "program": "dft", "known_error": "In our tests on 21 metals, its reflectance near 633 nm missed the measured one by 4 percentage points in the median, but by 19 to 28 in copper, TiN and AuAl₂, and in an earlier test by 38 in VN."}, "notes": ["The spectrum is that of independent particles, without local fields or spin–orbit coupling. The free electrons' damping isn't calculated, but taken as 0.1 eV. The transitions between bands are smeared by 0.1 eV, and their lifetimes, which would smooth peaks and dips, are left out.", "A reflectance is a flat surface's at normal incidence, and the colour is that of its mirror reflection in daylight. They and ε are means over polarisations. The film is free-standing and has that mean ε, and the sunlight is AM1.5G. The sphere is far smaller than the wavelength, and a value for a range is a mean over photon energy.", "The lowest plasmon is taken as the first energy at which ε₁ rises through zero with an ε₂ under 2, or under 5 if that zero is sharp. The strongest peak of energy loss can lie far higher. Over 8 eV ε₁ often grazes zero, so the plasmon can be many eV wide, and another zero could have counted. Its energy hasn't been tested against measurement."], "values": {"unscreened_plasma_energy_of_free_electrons_eV": 4.43, "least_unscreened_plasma_energy_over_polarisations_eV": 3.88, "polarisation_of_plasmon_and_onset": "along a", "lowest_plasmon_eV": 12.44, "interband_onset_eV": null, "reflectance_percent": {"450 nm": 61, "550 nm": 63, "633 nm": 65, "650 nm": 65}, "permittivity_at_633_nm": {"ε1": -2.5, "ε2": 42}, "interband_ε2": {"0.5 eV": 53, "0.75 eV": 45, "1 eV": 42, "1.25 eV": 44, "1.5 eV": 49, "2 eV": 40, "3 eV": 24, "5 eV": 11}, "plasmonic_quality_−ε1/ε2_at_633_nm": 0.06, "colour_CIELAB": {"L*": 84, "a*": 0, "b*": 2, "C*": 2}, "sunlight_absorbed_by_an_opaque_piece_percent": 36, "daylight_through_a_10_nm_film_percent": 11, "width_of_hyperbolic_range_eV": 0.0, "absorption_of_a_small_sphere_in_water_um2_per_um3": {"400 to 700 nm": 8.6, "700 to 1350 nm": 2.8}, "mean_interband_ε2_from_800_to_2500_nm": 45}, "structure": {"cell": {"a": 3.912, "b": 3.961, "c": 8.035}, "sites": [["Nb", "1a", 0, 0, 0], ["Nb", "2s", 0.5, 0, 0.2514], ["Rh", "2r", 0, 0.5, 0.2519], ["Pt", "1c", 0, 0, 0.5], ["Pt", "1f", 0.5, 0.5, 0], ["Pt", "1h", 0.5, 0.5, 0.5]], "relaxed_in": "r²SCAN", "starting_structure": "a calculated one from the Alexandria database"}, "ground_state": {"method": "r²SCAN", "program": "dft", "energy_above_hull_meV_per_atom": 60, "magnetic_order": "none"}, "notes_on_the_results": {"notes": ["The free electrons' plasma energy is 4.43 eV (4.9 along a, 4.5 along b and 3.9 along c). The plasmon is given for light polarised along a, where the crystal conducts best. That polarisation's ε₁ first rises through zero at 0.84 eV, but with an ε₂ of 38 that is too damped to count as a plasmon. The lowest zero that is sharp, or has little loss, is the plasmon at 12.44 eV.", "For light polarised along a, the ε₂ of the transitions between bands is already over 1 at 0.3 eV, the lowest energy that is looked at, so no onset is given. A clear window, in which it stays under 1 just above the plasmon, is looked for only where the plasmon lies under 5 eV.", "At 633 nm, by axis, ε is −0.88 + 45i along a, 2.3 + 32i along b and −9.0 + 48i along c. Depending on the polarisation, it reflects 66% along a, 60% along b and 70% along c, a contrast of 10 points.", "The absorption of a small sphere of it in water has no strong, clear peak between 0.5 and 5 eV, but rises to 44 μm² per μm³ by 5 eV. The sphere's plasmon needs ε₁ near −3.5 and a small ε₂.", "From 1.71 eV to 3.15 eV, ε₁ is negative for one polarisation and positive for another, and that is the widest of several such stretches. But to count as hyperbolic it has to be larger in size than ε₂ in both, and no such range is 0.05 eV wide. Within that stretch it comes nearest at 2.92 eV, where ε is −6.2 + 27i along a, 4.6 + 24i along b and −6.7 + 20i along c."]}, "run_times": {"this_property": ["r²SCAN single point with independent-particle optics (8 atoms, 486 k-points, 144 bands, k·p interpolation between the k-points): 4.5 min on 4 vCPUs (Intel Xeon)."]}}